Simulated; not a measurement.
{"material": "Ga on AlGaN₂(000-1)", "family": "contacts to nitride semiconductors", "design": {"semiconductor": "AlGaN2", "face": "(000-1)", "contact": "Ga"}, "name": "Ga on AlGaN₂(000-1)", "semiconductor": "AlGaN2", "semiconductor_face": "(000-1)", "contact": "Ga", "contact_structure": "α-gallium", "contact_space_group": "Cmce", "spin": "none, so any magnetic order is left out", "terminating_element": null, "segregated_element": null, "method": "Periodic cells of alternating semiconductor and contact, each with two interfaces and its own orientation of the contact, which takes the strain. The learned potential PET-MAD chose each cell's endings and arrangement. Our DFT code then relaxed all but the semiconductor's middle in r²SCAN (PAW, 480 eV). A barrier joins r²SCAN's Fermi level to the bulk's HSE06 band edges through the electrostatic potential in that middle, with spin–orbit coupling in the valence edge. It is the named face's, and the interface energy is the mean of that face's and the opposite one's. The interface energy is against the bulk semiconductor and the strained contact, whose strain energy is the learned potential's, at the chemical potentials given, and against the pure element for any added atoms. A relaxation has settled once its forces are under 0.12 eV/Å and the next step promises under 0.03 eV, or once they are under 0.35 eV/Å and two steps have gained under 0.03 eV.", "check_against_measurements": {"summary": "This method failed its comparison with measurements on such contacts. Against published electron barriers of 13 contacts on GaN and AlN, it was 1.16 eV off (root mean square), though studies of n-type and p-type layers differ by more than that among themselves. Within one study, the difference between two contacts was 1.00 eV off, which is worse than the 0.42 eV of predicting none. AlGaN₂, BN, most compounds and interface energies are unchecked. That comparison came before the search was made to favour stoichiometric faces, and a rerun of most of its cases was still worse than predicting none. The calculated gaps of GaN and AlN are 3.15 and 5.61 eV, against a measured 3.43 (Liu et al., MRS Proceedings) and 6.02 (Physical Review B 82, 075208, 2010). So these values are this method's, and aren't known to be a real contact's.", "properties": {}}, "notes": ["with one cell, the barrier is that of the arrangement found, and another search could give a different one", "on this polar face the barrier is rough, as the potential's slope in the semiconductor's middle is followed in a straight line to the face", "every interface is clean and at 0 K; the search lets the outer 3 to 4 Å of each crystal mix, which for a reactive metal can take up most or all of the contact, as that may be only 11 Å thick", "the search is short and can miss the lowest arrangement, and the barriers have no image lowering or band bending", "the k-mesh is shifted to leave out the zone's centre, so states at a band's very edge aren't sampled; a negative barrier means that the Fermi level lies in the band, and its size is rough", "VASP supplied the band edges' small steps from the k-mesh to the true extrema, and the spin–orbit shift", "AlGaN₂ is an ordered crystal, which stands for the alloy with equal parts", "the search could add or remove outer atoms, so the element that meets the contact needn't be the one that usually ends this face"], "caution": "Some of these results are doubtful; see the notes after them.", "electron_barrier_eV": 1.88, "hole_barrier_eV": 2.3, "hse06_band_gap_eV": 4.18, "interface_energy_J_per_m2": 1.15, "values_are": "means over the cells", "cells_without_a_result": 0, "barrier_standard_error_eV": 0.27, "barrier_standard_error_is": "from the 0.27 eV by which such a contact's cells usually scatter", "chemical_potentials_against_the_elements_eV": {"Al": -2.27, "Ga": 0.0, "N": -1.13}, "cells": [{"contact_face": "(001)", "contact_strains_percent": [-5.1, -6.9], "area_angstrom2": 60.0, "formula": "Al28Ga77N60", "electron_barrier_eV": 1.88, "hole_barrier_eV": 2.3, "interface_energy_J_per_m2": 1.15, "rough_electron_barrier_at_the_opposite_face_eV": 1.83, "k_mesh": [4, 4, 1], "largest_force_eV_per_angstrom": 0.092, "relaxation_settled": true, "thickest_mixed_layer_angstrom": 0.0, "contact_atoms": 42, "contact_atoms_over_3.6_angstrom_from_the_semiconductors": 28, "structure_from_the_learned_potential": {"lattice_angstrom": [[6.291, 5.448, 0.0], [-7.864, 2.724, 0.0], [3.266, -0.324, 36.422]], "species": ["Ga", "Ga", "Ga", "Ga", "Ga", "Ga", "Ga", "Ga", "Ga", "Ga", "Ga", "Ga", "Ga", "Ga", "Ga", "N", "N", "N", "N", "Ga", "Ga", "Ga", "Ga", "N", "N", "N", "N", "N", "N", "N", "Ga", "Ga", "Ga", "Al", "Al", "Al", "Al", "Al", "Al", "Al", "N", "N", "N", "N", "N", "N", "N", "Ga", "Ga", "Ga", "Ga", "Ga", "Ga", "Ga", "N", "N", "N", "N", "N", "N", "N", "Al", "Al", "Al", "Al", "Al", "Al", "Al", "N", "N", "N", "N", "N", "N", "N", "Ga", "Ga", "Ga", "Ga", "Ga", "Ga", "Ga", "N", "N", "N", "N", "N", "N", "N", "Al", "Al", "Al", "Al", "Al", "Al", "Al", "N", "N", "N", "N", "N", "N", "N", "Ga", "Ga", "Ga", "Ga", "Ga", "Ga", "Ga", "N", "N", "N", "N", "N", "N", "N", "Al", "Al", "Al", "Al", "Al", "Al", "Al", "N", "N", "N", "N", "N", "N", "N", "Ga", "Ga", "Ga", "Ga", "Ga", "Ga", "Ga", "Ga", "Ga", "Ga", "Ga", "Ga", "Ga", "Ga", "Ga", "Ga", "Ga", "Ga", "Ga", "Ga", "Ga", "Ga", "Ga", "Ga", "Ga", "Ga", "Ga", "Ga", "Ga", "Ga", "Ga", "Ga", "Ga", "Ga"], "cartesian_positions_angstrom": [[-0.676, 7.002, -12.527], [2.856, 5.798, -13.255], [-4.647, 4.998, -14.317], [-1.01, 3.074, -13.151], [-4.431, 2.72, -13.081], [1.455, 3.719, -13.346], [-2.536, 4.978, -12.756], [-1.083, 0.661, -12.278], [3.344, 5.608, -10.377], [-2.965, 5.505, -10.394], [-7.004, 3.397, -10.601], [-1.492, 2.694, -10.473], [-4.57, 2.701, -10.59], [1.624, 3.067, -10.773], [-0.194, 5.693, -10.363], [3.262, 3.726, -9.884], [1.611, 6.363, -9.854], [-3.08, 3.621, -9.808], [0.003, 3.793, -9.906], [3.15, 3.631, -7.922], [-3.14, 3.624, -7.876], [1.578, 6.366, -7.9], [0.016, 3.656, -7.938], [-0.017, -0.026, -7.302], [-4.736, 2.736, -7.274], [-3.139, 5.453, -7.275], [1.573, 2.709, -7.316], [0.0, 5.46, -7.274], [3.154, 5.452, -7.271], [-1.547, 2.72, -7.276], [-6.314, 3.612, -7.972], [-1.573, 6.339, -8.025], [-1.566, 0.914, -7.944], [-4.725, 2.729, -5.368], [-3.138, 5.454, -5.373], [-1.562, 2.72, -5.368], [-0.003, 5.452, -5.374], [-0.002, -0.01, -5.382], [1.573, 2.72, -5.389], [3.149, 5.449, -5.364], [-6.3, 3.632, -4.821], [3.143, 3.629, -4.821], [-3.142, 3.63, -4.822], [-1.572, 6.356, -4.81], [-1.569, 0.904, -4.816], [0.006, 3.632, -4.819], [1.574, 6.358, -4.816], [-6.291, 3.632, -2.846], [3.145, 3.632, -2.846], [-3.145, 3.632, -2.846], [-1.573, 6.356, -2.846], [-1.573, 0.908, -2.846], [0.0, 3.632, -2.846], [1.573, 6.356, -2.846], [-4.718, 2.724, -2.178], [-3.145, 5.448, -2.178], [-1.573, 2.724, -2.178], [0.0, 5.448, -2.178], [0.0, 0.0, -2.178], [1.573, 2.724, -2.178], [3.145, 5.448, -2.178], [-4.718, 2.724, -0.286], [-3.145, 5.448, -0.286], [-1.573, 2.724, -0.286], [0.0, 5.448, -0.286], [0.0, 0.0, -0.286], [1.573, 2.724, -0.286], [3.145, 5.448, -0.286], [-6.291, 3.632, 0.286], [3.145, 3.632, 0.286], [-3.145, 3.632, 0.286], [-1.573, 6.356, 0.286], [-1.573, 0.908, 0.286], [0.0, 3.632, 0.286], [1.573, 6.356, 0.286], [-6.291, 3.632, 2.252], [3.145, 3.632, 2.252], [-3.145, 3.632, 2.252], [-1.573, 6.356, 2.252], [-1.573, 0.908, 2.252], [0.0, 3.632, 2.252], [1.573, 6.356, 2.252], [-4.718, 2.724, 2.919], [-3.145, 5.448, 2.919], [-1.573, 2.724, 2.919], [0.0, 5.448, 2.919], [0.0, 0.0, 2.919], [1.573, 2.724, 2.919], [3.145, 5.448, 2.919], [-4.716, 2.722, 4.809], [-3.143, 5.448, 4.807], [-1.572, 2.725, 4.807], [0.001, 5.448, 4.807], [-0.002, 0.001, 4.809], [1.575, 2.727, 4.809], [3.146, 5.449, 4.807], [-6.29, 3.632, 5.379], [3.15, 3.635, 5.395], [-3.144, 3.633, 5.393], [-1.572, 6.354, 5.391], [-1.578, 0.91, 5.396], [-0.002, 3.632, 5.392], [1.573, 6.352, 5.396], [-6.29, 3.633, 7.324], [-3.141, 3.639, 7.346], [-0.007, 3.634, 7.346], [-1.57, 6.35, 7.344], [-1.586, 0.915, 7.352], [1.574, 6.344, 7.351], [3.156, 3.641, 7.35], [6.288, 5.45, 7.991], [-4.717, 2.722, 7.995], [1.576, 2.727, 7.994], [-1.578, 2.73, 8.042], [-0.002, 5.445, 8.04], [-3.141, 5.451, 8.042], [3.144, 5.448, 8.059], [1.583, 2.72, 9.859], [-4.725, 2.724, 9.861], [0.005, 0.008, 9.855], [-1.579, 2.733, 9.933], [-0.0, 5.441, 9.93], [-3.136, 5.454, 9.933], [3.144, 5.449, 9.96], [-6.291, 3.633, 10.439], [0.013, 3.62, 10.494], [-3.165, 3.635, 10.504], [-1.564, 6.373, 10.501], [1.558, 6.368, 10.507], [3.145, 3.618, 10.513], [-1.558, 0.911, 10.495], [0.313, 3.305, 12.422], [-3.605, 3.571, 12.431], [-1.436, 6.776, 12.431], [1.415, 6.687, 12.455], [2.955, 3.34, 12.469], [-6.301, 3.636, 12.468], [-1.22, 0.875, 12.436], [3.112, 5.448, 13.901], [-0.101, 5.238, 14.105], [-1.745, 2.902, 13.993], [-2.886, 5.489, 14.124], [-6.171, 3.564, 15.242], [-2.48, 1.467, 15.975], [1.785, 4.755, 16.064], [4.373, 4.028, 16.256], [-3.841, 3.903, 16.307], [0.142, 2.812, 15.783], [-0.324, 6.659, 16.264], [3.557, 2.634, 18.488], [-1.464, 3.682, 17.57], [-0.345, 0.546, 17.171], [-4.344, 1.355, 17.744], [-1.125, 1.56, 19.411], [-5.883, 3.266, 18.456], [1.695, 4.274, 18.681], [-1.694, 6.123, 18.484], [-4.514, 4.554, 21.063], [-0.438, 4.029, 19.919], [-0.765, 7.594, 20.527], [2.889, 6.11, 20.027], [-3.116, 2.573, 21.668], [0.638, 1.921, 21.332], [0.975, 6.23, 21.715], [4.512, 4.207, 20.487]]}, "structure_relaxed_in_r2scan": {"lattice_angstrom": [[6.291, 5.448, 0.0], [-7.864, 2.724, 0.0], [3.197, -0.333, 36.525]], "species": ["Ga", "Ga", "Ga", "Ga", "Ga", "Ga", "Ga", "Ga", "Ga", "Ga", "Ga", "Ga", "Ga", "Ga", "Ga", "N", "N", "N", "N", "Ga", "Ga", "Ga", "Ga", "N", "N", "N", "N", "N", "N", "N", "Ga", "Ga", "Ga", "Al", "Al", "Al", "Al", "Al", "Al", "Al", "N", "N", "N", "N", "N", "N", "N", "Ga", "Ga", "Ga", "Ga", "Ga", "Ga", "Ga", "N", "N", "N", "N", "N", "N", "N", "Al", "Al", "Al", "Al", "Al", "Al", "Al", "N", "N", "N", "N", "N", "N", "N", "Ga", "Ga", "Ga", "Ga", "Ga", "Ga", "Ga", "N", "N", "N", "N", "N", "N", "N", "Al", "Al", "Al", "Al", "Al", "Al", "Al", "N", "N", "N", "N", "N", "N", "N", "Ga", "Ga", "Ga", "Ga", "Ga", "Ga", "Ga", "N", "N", "N", "N", "N", "N", "N", "Al", "Al", "Al", "Al", "Al", "Al", "Al", "N", "N", "N", "N", "N", "N", "N", "Ga", "Ga", "Ga", "Ga", "Ga", "Ga", "Ga", "Ga", "Ga", "Ga", "Ga", "Ga", "Ga", "Ga", "Ga", "Ga", "Ga", "Ga", "Ga", "Ga", "Ga", "Ga", "Ga", "Ga", "Ga", "Ga", "Ga", "Ga", "Ga", "Ga", "Ga", "Ga", "Ga", "Ga"], "cartesian_positions_angstrom": [[-0.754, 7.017, -12.513], [2.883, 5.939, -13.295], [-4.662, 5.001, -14.372], [-0.981, 3.16, -13.309], [-4.475, 2.776, -13.084], [1.523, 3.774, -13.333], [-2.565, 5.001, -12.789], [-1.105, 0.78, -12.108], [3.444, 5.619, -10.266], [-2.986, 5.528, -10.426], [-6.842, 3.473, -10.647], [-1.452, 2.888, -10.637], [-4.486, 2.676, -10.616], [1.637, 3.165, -10.817], [-0.14, 5.791, -10.383], [3.258, 3.723, -9.864], [1.68, 6.374, -9.826], [-3.045, 3.644, -9.81], [0.033, 3.877, -9.919], [3.146, 3.617, -7.914], [-3.133, 3.615, -7.889], [1.58, 6.364, -7.888], [0.015, 3.66, -7.964], [-0.025, -0.035, -7.307], [-4.74, 2.741, -7.27], [-3.139, 5.441, -7.264], [1.562, 2.699, -7.312], [-0.004, 5.457, -7.259], [3.138, 5.434, -7.232], [-1.54, 2.707, -7.28], [-6.328, 3.601, -8.016], [-1.578, 6.328, -8.058], [-1.588, 0.892, -7.97], [-4.73, 2.729, -5.378], [-3.138, 5.447, -5.38], [-1.562, 2.712, -5.382], [-0.007, 5.449, -5.378], [-0.007, -0.015, -5.399], [1.567, 2.712, -5.4], [3.145, 5.443, -5.356], [-6.304, 3.627, -4.81], [3.14, 3.619, -4.806], [-3.142, 3.624, -4.811], [-1.575, 6.354, -4.798], [-1.569, 0.901, -4.802], [0.003, 3.629, -4.808], [1.569, 6.359, -4.8], [-6.291, 3.632, -2.846], [3.145, 3.632, -2.846], [-3.145, 3.632, -2.846], [-1.573, 6.356, -2.846], [-1.573, 0.908, -2.846], [0.0, 3.632, -2.846], [1.573, 6.356, -2.846], [-4.718, 2.724, -2.178], [-3.145, 5.448, -2.178], [-1.573, 2.724, -2.178], [0.0, 5.448, -2.178], [0.0, 0.0, -2.178], [1.573, 2.724, -2.178], [3.145, 5.448, -2.178], [-4.718, 2.724, -0.286], [-3.145, 5.448, -0.286], [-1.573, 2.724, -0.286], [0.0, 5.448, -0.286], [0.0, 0.0, -0.286], [1.573, 2.724, -0.286], [3.145, 5.448, -0.286], [-6.291, 3.632, 0.286], [3.145, 3.632, 0.286], [-3.145, 3.632, 0.286], [-1.573, 6.356, 0.286], [-1.573, 0.908, 0.286], [0.0, 3.632, 0.286], [1.573, 6.356, 0.286], [-6.291, 3.632, 2.252], [3.145, 3.632, 2.252], [-3.145, 3.632, 2.252], [-1.573, 6.356, 2.252], [-1.573, 0.908, 2.252], [0.0, 3.632, 2.252], [1.573, 6.356, 2.252], [-4.718, 2.724, 2.919], [-3.145, 5.448, 2.919], [-1.573, 2.724, 2.919], [0.0, 5.448, 2.919], [0.0, 0.0, 2.919], [1.573, 2.724, 2.919], [3.145, 5.448, 2.919], [-4.715, 2.721, 4.814], [-3.142, 5.448, 4.811], [-1.572, 2.724, 4.812], [0.002, 5.446, 4.811], [-0.0, -0.001, 4.815], [1.576, 2.726, 4.814], [3.148, 5.447, 4.811], [-6.288, 3.631, 5.372], [3.153, 3.634, 5.386], [-3.141, 3.634, 5.384], [-1.568, 6.352, 5.384], [-1.576, 0.91, 5.388], [-0.0, 3.632, 5.385], [1.575, 6.349, 5.388], [-6.285, 3.63, 7.328], [-3.135, 3.637, 7.345], [-0.002, 3.633, 7.348], [-1.564, 6.346, 7.346], [-1.583, 0.911, 7.354], [1.58, 6.338, 7.353], [3.163, 3.641, 7.351], [6.291, 5.446, 7.97], [-4.708, 2.716, 7.971], [1.582, 2.727, 7.97], [-1.572, 2.726, 8.022], [0.004, 5.442, 8.029], [-3.136, 5.449, 8.023], [3.149, 5.444, 8.048], [1.588, 2.711, 9.847], [-4.718, 2.719, 9.849], [0.013, 0.004, 9.847], [-1.576, 2.725, 9.929], [0.008, 5.434, 9.939], [-3.128, 5.452, 9.929], [3.152, 5.442, 9.969], [-6.28, 3.626, 10.373], [0.02, 3.606, 10.47], [-3.158, 3.633, 10.474], [-1.554, 6.372, 10.482], [1.568, 6.367, 10.49], [3.149, 3.609, 10.49], [-1.549, 0.908, 10.47], [0.266, 3.241, 12.409], [-3.602, 3.602, 12.417], [-1.433, 6.788, 12.43], [1.447, 6.705, 12.451], [2.973, 3.275, 12.453], [-6.284, 3.63, 12.423], [-1.198, 0.866, 12.432], [3.146, 5.337, 13.866], [-0.009, 5.18, 14.048], [-1.805, 2.889, 14.002], [-2.796, 5.505, 14.145], [-6.207, 3.522, 15.246], [-2.496, 1.384, 15.98], [1.748, 4.728, 16.125], [4.308, 4.001, 16.25], [-3.845, 3.852, 16.322], [0.093, 2.754, 15.91], [-0.38, 6.601, 16.256], [3.638, 2.65, 18.552], [-1.484, 3.928, 17.617], [-0.388, 0.508, 17.242], [-4.357, 1.357, 17.763], [-1.317, 1.742, 19.318], [-5.874, 3.306, 18.495], [1.69, 4.239, 18.753], [-1.656, 6.283, 18.656], [-4.347, 4.578, 21.125], [-0.444, 4.042, 20.001], [-0.714, 7.701, 20.699], [2.854, 6.071, 20.067], [-3.198, 2.484, 21.784], [0.708, 1.983, 21.256], [0.926, 6.173, 21.766], [4.543, 4.261, 20.62]]}}], "notes_on_the_results": {"known_limit": "This design's search didn't favour stoichiometric faces. ", "notes": ["the chemical potentials given are in the middle of the range that the two crystals allow; the search could add or remove atoms at those, as if from a reservoir, and the interface energy includes what that gained; had the two crystals been their only source, with pure elements left over, the same cells would give about 1.8 J/m², or less if those elements reacted in turn", "in cell 1 the thin contact has sheared, changed its structure or lost its order, as most atoms in its middle have left its crystal's sites, and the interface energy includes what that gained"]}, "run_times": ["structure search with the learned potential PET-MAD (165 atoms): 642 s on 16 vCPUs (AMD EPYC).", "r²SCAN relaxation in our DFT code (165 atoms): 154 s on 16 vCPUs (AMD EPYC).", "r²SCAN single point in our DFT code (165 atoms): 503 s on 16 vCPUs (AMD EPYC)."]}